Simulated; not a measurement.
{"formula": "InGa3As4", "space_group": "P-43m", "property": "surface energy and band edges", "of": {"face": "(2 1 0)", "terminations": ["In (out of InGa), with As at 0.67 Å, half a plane of Ga at 1.29 Å and As at 1.91 Å beneath it as cut", "half a plane of Ga, with As at 0.72 Å, Ga (out of InGa) at 1.29 Å and As at 1.86 Å beneath it as cut"]}, "method": {"name": "r²SCAN+rVV10 on a slab, with HSE06 for the band edges that are marked so", "program": "dft", "known_error": "In our tests on ten faces, ionisation energies were on average 0.4 eV off in HSE06 and 0.8 in r²SCAN, and up to 1.1 and 1.7 too low (MgO), and seven faces' affinities 0.3 and 0.4 eV off on average, and up to 0.9 and 1.2; the surface energy is untested."}, "notes": ["The cut isn't flat, but goes round some atoms.", "The cut breaks 6.7 Ga–As (2.46 Å) and 4.0 In–As (2.59 Å) bonds per nm², for the two new faces together.", "The slab's two sides differ, so its energy and stress are their means, and any pair of numbers is in the order of the terminations.", "The slab is bare and stoichiometric. A learned potential (PET-OMat) chose its cut and starting positions, from which r²SCAN+rVV10 relaxed it, with its middle held. A reconstruction may have been missed."], "caution": "Some of these results are doubtful; see the notes after them.", "values": {"mean_surface_energy_J_per_m2": 0.95, "ionisation_energy_eV": [4.6, 4.87], "electron_affinity_eV": [3.98, 4.25], "ionisation_energy_hse06_eV": [4.71, 4.99], "electron_affinity_hse06_eV": [3.71, 3.99], "mean_tensile_surface_stress_averaged_over_directions_N_per_m": 0.5, "outer_atoms_move_out_from_slab_middle_A": [{"In": -0.97}, {"Ga": -1.24}]}, "structure": {"cell": {"a": 5.757}, "sites": [["In", "1a", 0, 0, 0], ["Ga", "3c", 0, 0.5, 0.5], ["As", "4e", 0.2596, 0.2596, 0.2596]], "relaxed_in": "r²SCAN+rVV10", "starting_structure": "an ordered model of a disordered alloy, made by putting other elements into a structure from the Materials Project or the Crystallography Open Database and relaxing it with the learned potential PET-OMat", "slab": {"atoms": 48, "thickness_A": 15.4, "surface_cell": {"a": 5.76, "b": 12.87, "gamma": 90.0}}}, "ground_state": {"method": "r²SCAN+rVV10", "program": "dft", "energy_above_hull_meV_per_atom": 20, "magnetic_order": "none"}, "notes_on_the_results": {"notes": ["Relaxing moves Ga atoms by up to 1.4 Å, so the values are of a face that has rearranged, and may no longer end as it was cut.", "Another cut of this face gives 1.02 J/m², as the mean of its two sides.", "The remaining notes are on the crystal's structure and ground state.", "At its size, the gap in r²SCAN+rVV10 is typically 20 to 40% too narrow, by our tests, and can be under half the real one."]}, "run_times": {"this_property": ["The learned potential PET-OMat, first guess at the structure, which DFT may not use (8 atoms): 10 s on 4 vCPUs (Intel Xeon).", "The learned potential PET-OMat, screening and relaxations of candidate slabs, 3 runs (at most 128 atoms): from 60 s (1 face) to 3.6 min (9 faces) on 16 vCPUs (Intel Xeon), summing to 5.7 min.", "r²SCAN+rVV10 single point, 15 runs (cell with vacuum): from 14 s (24 atoms, 25 k-points) to 3.2 min (48 atoms, 50 k-points) on 16 vCPUs, summing to 16 min.", "r²SCAN+rVV10 single point, 6 runs: from 12 s (8 atoms, 150 k-points) to 1.9 min (8 atoms, 1,300 k-points) on 4 vCPUs (AMD EPYC), summing to 3.5 min.", "r²SCAN+rVV10 relaxation in a fixed cell, 8 runs (cell with vacuum): from 18 s (24 atoms, 16 k-points, 5 steps) to 82 s (48 atoms, 8 k-points, 7 steps) on 16 vCPUs (AMD EPYC), summing to 6.2 min.", "r²SCAN+rVV10 single point with band energies, 4 runs (cell with vacuum): from 31 s (32 atoms, 25 k-points, bands at 20 k-points) to 2.5 min (48 atoms, 15 k-points, bands at 22 k-points) on 16 vCPUs (AMD EPYC), summing to 6.5 min.", "r²SCAN+rVV10 single point with band energies (8 atoms, 5×5×5 k-mesh, bands at 1 k-point): 7 s on 4 vCPUs (AMD EPYC).", "HSE06 single point with band energies (8 atoms, 5×5×5 k-mesh, bands at 1 k-point): 34 s on 16 vCPUs (AMD EPYC).", "HSE06 single point, 4 runs (cell with vacuum): from 3.9 min (24 atoms, 9 k-points) to 25 min (32 atoms, 6 k-points) on 16 vCPUs (AMD EPYC), summing to 56 min.", "Together these used 24 vCPU-hours.", "These runs were for 4 cuts of its faces together."]}}